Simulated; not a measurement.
{"material": "amorphous Zn₈₀Si₂₀ oxide", "nominal_atomic_percent": {"O": 54.55, "Si": 9.09, "Zn": 36.36}, "how_its_cells_were_made": "The learned potential PET-MAD-S 1.6 cooled 6 melts of about 99 atoms (starting temperature 3500 to 3900 K) at 77 to 87 K/ps, with its pressure corrected to DFT's, to 45% of their starting temperature, and then to 300 K in a few ps. VASP, in r²SCAN+rVV10 without spin, then relaxed each glass's atoms and volume at 0 K. Springs kept the hot anions from pairing. So fast a quench leaves more disorder than a real glass has, and the composition may really crystallise or unmix.", "cells": 6, "density": {"method": "The volume that VASP's r²SCAN+rVV10 gave after the learned potential's quench.", "known_error": "It was 4% from the measured density (root mean square) in 45 oxide glasses and dense films.", "g_per_cm3": 4.85}, "thermal_conductivity": {"method": "Calculated by the harmonic theory of Allen and Feldman, in r²SCAN+rVV10 without spin, by our plane-wave PAW DFT code. That relaxed each cell's atoms again at its volume, to 0.003 eV/Å, and found its force constants by perturbation theory, at 500 eV and Γ. They were interpolated to 4×4×4 wavevectors, with the long-ranged forces of the Born charges. A mode's diffusivity sums its couplings to the others by the heat flux, and we gave that sum's delta function a Gaussian's standard deviation of 1 to 1.1 meV, which is four spacings of the lower half of the modes. The modes have Bose–Einstein statistics, and the structure is frozen at every temperature. Anharmonicity, the long free paths of sound waves, any electrons' heat and a film's interfaces are left out.", "known_error": "It usually reads low, and it failed its check on films. For about 55 bulk oxide glasses at room temperature, it gave a median 0.8 of the measured value, and 0.65 to 1.1 for eight in ten. About a quarter of those were measured as diffusivities, which we multiplied by our own heat capacities. For 19 oxide and nitride films the median was 0.8 too, but that range was 0.5 to 1.6, and it predicted the changes between one laboratory's films no better than assuming none. In–Zn and In–Ga–Zn oxides read 0.45 to 0.75, and no oxide of Hf or Zr could be checked. Other temperatures are nearly unchecked, and the cold values can be much lower still, as Si₃N₄'s was at 100 K.", "numerical_tests": "In tests on three to fourteen oxide cells each, other k-points, a higher cutoff or HSE06 moved the value at 300 K by under 2%. Twice the atoms moved Al₂O₃'s by 2%, and SiO₂'s by −1 ± 8%. VASP's force constants, with our own sum, agreed within 3% in two cells.", "cautions": ["Some of these results are doubtful; see the notes after them."], "at_300_k_w_per_m_k": 0.696, "its_standard_error_over_the_cells": 0.01, "by_cell_at_300_k_w_per_m_k": {"1": 0.707, "2": 0.722, "3": 0.674, "4": 0.731, "5": 0.668, "6": 0.669}, "thermal_diffusivity_at_300_k_mm2_per_s": 0.27, "by_temperature_w_per_m_k": {"100 K": 0.434, "150 K": 0.545, "200 K": 0.615, "250 K": 0.662, "300 K": 0.696, "400 K": 0.738, "500 K": 0.762, "600 K": 0.776}, "notes_on_the_results": {"cautions": ["In cells 1 and 2, some interpolated modes away from Γ are imaginary, and are left out."]}}, "minimum_thermal_conductivity": {"method": "Cahill and Pohl's formula, for comparison, with the speeds of sound from Voigt's averages of VASP's r²SCAN+rVV10 elastic constants. For those a learned potential proposed how the ions follow a strain.", "known_error": "For about 75 oxides and nitrides, the value at 300 K was a median 1.0 times the measured one, and 0.7 to 1.6 for eight in ten. Such cells' Young's moduli average about a fifth under the measured ones, so the speeds are probably a tenth low.", "longitudinal_and_transverse_speeds_km_per_s": [5.29, 2.55], "at_300_k_w_per_m_k": 0.97, "at_high_temperature_w_per_m_k": 1.1}, "thermodynamics": {"method": "Our harmonic sums over the same r²SCAN+rVV10 modes of our DFT code, at constant volume.", "known_error": "They weren't checked against measurements. They leave out anharmonicity, expansion, the glass transition and the configurational entropy.", "heat_capacity_j_per_g_k": {"100 K": 0.248, "150 K": 0.35, "200 K": 0.428, "250 K": 0.487, "300 K": 0.532, "400 K": 0.591, "500 K": 0.627, "600 K": 0.649}, "vibrational_entropy_at_300_k_j_per_k_and_mole_of_atoms": 21.3, "zero_point_energy_mev_per_atom": 69.7}, "vibrations": {"method": "Our sums over the same harmonic r²SCAN+rVV10 modes and Allen–Feldman diffusivities of our DFT code, with the cells pooled. A participation ratio is 1 where all atoms share a mode's energy equally.", "known_error": "They weren't checked against measurements. In four cells of various glasses, VASP's wavenumbers agreed within about 5 cm⁻¹ (root mean square). So small a cell describes the lowest band poorly, and overstates a localised mode's participation ratio.", "columns": ["per cent of the modes", "their mean diffusivity in mm²/s", "per cent of the conductivity at 300 K", "their mean participation ratio at Γ", "per cent of the infrared intensity at Γ, by the Born charges of every cell"], "by_wavenumber_per_cm": {"0 to 100": [11.9, 0.478, 27.9, 0.28, 1.2], "100 to 200": [22.2, 0.358, 37.8, 0.35, 5.3], "200 to 300": [14.2, 0.233, 14.7, 0.37, 9.9], "300 to 400": [11.0, 0.133, 5.8, 0.25, 11.0], "400 to 500": [11.3, 0.153, 5.9, 0.23, 17.2], "500 to 600": [11.8, 0.164, 5.6, 0.22, 12.9], "600 to 700": [5.4, 0.076, 1.0, 0.1, 4.1], "700 to 800": [1.0, 0.023, 0.0, 0.06, 1.4], "800 to 900": [4.4, 0.058, 0.4, 0.08, 13.3], "900 to 1000": [5.4, 0.143, 0.9, 0.1, 18.9], "1000 to 1100": [1.3, 0.113, 0.1, 0.06, 4.5], "1100 to 1200": [0.1, 0.006, 0.0, 0.02, 0.1]}}, "dielectric_response": {"method": "Perturbation theory in r²SCAN+rVV10 by our DFT code, on a shifted 2×2×2 mesh, with the ions' part from the harmonic modes at Γ. One soft mode can dominate that part in a cell, so these are medians over every cell.", "known_error": "These weren't themselves checked against measurements. In 356 oxide cells both constants were a median 2% above those of a method in VASP, whose static constant erred by about 25% against measured oxides. That one was 1.6 to 1.8 times too high for five of nine films with much La or Zr, and only 0.4 to 0.6 of the four highest measured constants, those of Nb₂O₅, SrTa₂O₆, LaLuO₃ and a bismuth borate.", "electronic_dielectric_constant": 3.56, "static_dielectric_constant": 11.1, "mean_born_charges_e": {"O": -1.92, "Si": 3.17, "Zn": 2.08}}, "run_times": ["r²SCAN+rVV10 relaxation, perturbation theory with a field and Allen–Feldman sums in our DFT code, 6 runs (99 atoms): 523 to 604 s each on 16 vCPUs (AMD EPYC)."]}